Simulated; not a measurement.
{"formula": "Ti2Ga2Al", "space_group": "P4/m", "property": "orbital make-up of the electronic states", "method": {"name": "r²SCAN, with Löwdin's projections of the states", "program": "our DFT code", "known_error": "In our tests on 61 crystals, our DFT code and VASP agreed within 0.05 eV on a centre and 1 point on a share nine times in ten, but another choice of orbitals often changes a share by 10 to 60% of itself, and typically moves a centre by 0.1 eV, or by 0.3 for an early metal's d and 0.7 for a metal's p."}, "notes": ["Our DFT code projects the states on free atoms' orbitals, made orthogonal by Löwdin's method, and our own script averages over energy, so counts and shares are approximate.", "A shell's centre is the mean energy of the middle 80% of its filled states, over all its element's atoms, and its marks are the means around their 10% and 90% points. Its count includes its share of the bonds, so a formally empty shell has one too.", "Energies are from the Fermi level, and states are counted down to −17 eV. A shell may have gaps between its marks, so its centre is a mean and needn't be a level. Weight in a distant band can pull a mark far out, and the centre too.", "Densities of states are of both spins, and are converged to about 5%, except beside narrow peaks and in dips. Those at the Fermi level are averaged over about 0.1 eV, so beside a steep edge they take in its tail.", "The rest of the states lies in shells that aren't named, such as most elements' outer s, or in no orbital, as between the atoms. Most metals' empty p shells aren't projected on, so their neighbours' counts and shares take in part of that weight."], "values": {"filled_shells": {"Ti 3d": {"electrons_per_atom": 3.0, "centre_eV": -1.55, "lower_mark_eV": -4.6, "upper_mark_eV": -0.3}, "Ga 4s": {"electrons_per_atom": 1.1, "centre_eV": -6.91, "lower_mark_eV": -9.8, "upper_mark_eV": -3.1}, "Ga 4p": {"electrons_per_atom": 2.3, "centre_eV": -3.44, "lower_mark_eV": -7.8, "upper_mark_eV": -1.0}, "Al 3p": {"electrons_per_atom": 2.1, "centre_eV": -3.71, "lower_mark_eV": -8.4, "upper_mark_eV": -1.1}}, "states_at_the_fermi_level_per_eV_per_atom": 0.55, "mean_states_per_eV_per_atom_in_ranges_from_the_fermi_level": {"−1.5 to 0 eV": 0.62, "−0.3 to 0 eV": 0.55, "0 to 0.3 eV": 0.46, "0 to 1.5 eV": 0.59}, "shares_at_the_fermi_level_percent": {"Ti 3d": 77, "Ga 4p": 10, "Al 3p": 6, "Ga 4s": 1, "the rest": 6}, "states_at_the_fermi_level_per_eV_per_atom_of_its_element": {"Ti 3d": 1.07, "Ga 4s": 0.014, "Ga 4p": 0.14, "Al 3p": 0.17}}, "structure": {"cell": {"a": 6.25, "c": 3.978}, "sites": [["Ti", "4j", 0.1963, 0.3773, 0], ["Ga", "4k", 0.1052, 0.6857, 0.5], ["Al", "1a", 0, 0, 0], ["Al", "1d", 0.5, 0.5, 0.5]], "relaxed_in": "r²SCAN", "starting_structure": "a calculated one from the Open Quantum Materials Database"}, "ground_state": {"method": "r²SCAN", "program": "our DFT code", "energy_above_hull_meV_per_atom": 8, "magnetic_order": "none"}, "notes_on_the_results": {"notes": ["Within 1.5 eV of the Fermi level the density of states, per eV and atom and averaged over about 0.1 eV, is highest (1.14) at the upper end of that range. Within 1.5 eV of the Fermi level it is lowest (0.37) at +0.40 eV."]}, "run_times": {"this_property": ["Our DFT code, r²SCAN single point with density of states (10 atoms, 324 k-points, 2,057-point k-mesh for the density of states): 15 s on 16 vCPUs (AMD EPYC)."]}}